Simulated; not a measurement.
{"formula": "BaTi0.095Sn0.905O3", "space_group": "Pm-3m", "property": "random alloy", "of": {"alloy": "BaTi1-xSnxO3", "x": 0.905}, "method": {"name": "r²SCAN on a special quasirandom cell of 105 atoms, at 0 K and without the entropy of mixing; the gap is HSE06's without spin–orbit coupling, self-consistent on one k-point, plus what a dense mesh adds in the end members, and with degenerate band edges averaged", "program": "The DFT code, and icet 4.0 for the arrangement", "known_error": "We have no test on such alloys, and in our tests on seven alloys with a gap and no moments, whose interaction parameters were between 0 and 0.25 eV, those lay 0.03 eV from measured or fitted values on average, usually above."}, "notes": ["In our tests two codes' mixing energies differed by up to 1.3 meV per atom, which here would be 0.08 eV in the interaction parameter.", "The cell holds only 2 Ti atoms, so it is a rough stand-in for a random alloy.", "The distances are means over each shared site's 6 nearest atoms.", "Our list of phases has no other structure of this formula, so none was compared."], "caution": "Some of these results are doubtful; see the notes after them.", "values": {"band_gap_eV": null, "end_members_gaps_in_this_structure_eV": {"BaTiO3": 3.22, "BaSnO3": 2.51}, "mixing_energy_meV_per_atom": -0.9, "interaction_parameter_eV_per_shared_site": -0.049, "formation_energy_eV_per_atom": -2.553, "density_g_per_cm3": 7.07, "volume_Å3_per_atom": 13.97, "volume_above_vegards_law_percent": 0.0, "mean_nearest_neighbour_distances_Å": {"Ti–O": 2.0, "Sn–O": 2.07}}, "structure": {"cell": {"a": 4.118}, "sites": [["Ba", "1a", 0, 0, 0], [{"Ti": 0.095, "Sn": 0.905}, "1b", 0.5, 0.5, 0.5], ["O", "3c", 0, 0.5, 0.5]], "relaxed_in": "r²SCAN", "starting_structure": "one between the relaxed BaTiO3 and BaSnO3, both begun in the structure of BaTiO3, which is a calculated one from the Materials Project"}, "ground_state": {"method": "r²SCAN", "program": "dft", "energy_above_hull_meV_per_atom": 1}, "notes_on_the_results": {"notes": ["Its gap in HSE06 has no value. Taken as they stand, this cell's levels give 3.00 eV, but that is 0.4 eV above the line between the end members' gaps, which may come from a distortion that they weren't free to make, or from so small a cell's lack of the clusters that would narrow it.", "By a learned potential, BaTiO3 would distort in this structure and gain 8 meV per atom. Its energy and volume leave that out, while the alloy's cell was free to distort, so the mixing energy may be too low, and the departure from Vegard's law may be the distortion's.", "The structure is the supercell's average, in BaTiO3's symmetry, and the atoms lie up to 0.06 Å from its sites. A learned potential took the relaxation's first steps, and DFT finished it.", "The formation energy is relative to bcc Ba, grey Sn, ω-Ti (lower in r²SCAN than its usual form) and O₂ molecules."]}, "run_times": {"this_property": ["r²SCAN single point, 7 runs (5 atoms): from 2 s (686 k-points) to 8 s (168 k-points) on 4 vCPUs, summing to 38 s.", "r²SCAN relaxation, 4 runs (5 atoms): from 2 s (5×5×5 k-mesh, 2 steps) to 4 s (5×5×5 k-mesh, 6 steps) on 4 vCPUs, summing to 12 s.", "r²SCAN relaxation (105 atoms, 2×2×2 k-mesh, 5 steps): 12 min on 16 vCPUs (AMD EPYC).", "r²SCAN single point with band energies, 6 runs (5 atoms): from 1 s (128 k-points, bands at 4 k-points) to 4 s (21 k-points, bands at 2 k-points) on 4 vCPUs, summing to 16 s.", "r²SCAN single point with band energies (105 atoms, 1 k-point, bands at 2 k-points): 94 s on 16 vCPUs (Intel Xeon).", "The learned potential PET-MAD, first guess at the structure, which DFT may not use (5 atoms): 12 s on 4 vCPUs (Intel Xeon).", "The learned potential PET-MAD, relaxations of the shaken end members, with the choice of their supercell (105 atoms): 7.4 min on 4 vCPUs (AMD EPYC).", "HSE06 single point with band energies, 4 runs (5 atoms, bands at 2 k-points): from 15 s (21 k-points) to 27 s (128 k-points) on 16 vCPUs (AMD EPYC), summing to 79 s.", "icet and the learned potential PET-MAD, search for a special quasirandom structure, and its relaxation to start DFT from (105 atoms): 31 s on 4 vCPUs (Intel Xeon).", "r²SCAN+SOC single point with band energies, 2 runs (5 atoms, 21 k-points, bands at 2 k-points): 14 to 15 s each on 4 vCPUs (AMD EPYC).", "HSE06 single point with unfolded bands (105 atoms, 1 k-point, bands at 2 k-points): 26 min on 16 vCPUs (AMD EPYC).", "Together these used 11 vCPU-hours.", "Its runs, timed or not, include those on its pure end members."]}}